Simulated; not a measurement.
{"formula": "C14H16O2", "space_group": "P-1", "property": "effective masses", "method": {"name": "r²SCAN+rVV10 without spin–orbit coupling or phonons, as the bare bands' conductivity masses, averaged over each edge's carriers at 300 K", "program": "The DFT code and BoltzTraP2 26.3.1"}, "notes": ["A carrier's mass is the harmonic mean over directions.", "The distance to the next band is the least at one k-point, among the states within 0.1 eV of the edge.", "A density-of-states mass gives the effective density of states at 300 K, and can lie under the conductivity mass where a band isn't parabolic.", "Values are capped at 50 mₑ. A heavier mass is only rough, and the interpolation's noise can make it far too light.", "Coordinates of k are in the reciprocal axes of the conventional cell.", "The remaining notes are on the crystal's structure and ground state.", "In a crystal of molecules, the gap in r²SCAN+rVV10 was typically 35 to 45% narrower than by G₀W₀ in our tests."], "structure": {"cell": {"a": 6.556, "b": 7.513, "c": 11.771, "alpha": 95.19, "beta": 98.52, "gamma": 116.26}, "sites": [["C", "2i", 0.0104, 0.1873, 0.3793], ["C", "2i", 0.023, 0.9841, 0.7159], ["C", "2i", 0.0345, 0.1834, 0.1042], ["C", "2i", 0.0443, 0.5153, 0.6628], ["C", "2i", 0.1189, 0.4804, 0.7836], ["C", "2i", 0.1382, 0.9524, 0.8302], ["C", "2i", 0.1768, 0.7463, 0.6645], ["C", "2i", 0.2093, 0.536, 0.3694], ["C", "2i", 0.2356, 0.3758, 0.3928], ["C", "2i", 0.2296, 0.7073, 0.9839], ["C", "2i", 0.2661, 0.6854, 0.8636], ["C", "2i", 0.2841, 0.8509, 0.7942], ["C", "2i", 0.3731, 0.5552, 0.8282], ["C", "2i", 0.3955, 0.7419, 0.369], ["H", "2i", -0.0079, 0.1334, 0.4628], ["H", "2i", -0.002, 0.3573, 0.8187], ["H", "2i", 0.0856, 0.4298, 0.5973], ["H", "2i", 0.1401, 0.1183, 0.0744], ["H", "2i", 0.1411, 0.0135, 0.2784], ["H", "2i", 0.1391, 0.1304, 0.6968], ["H", "2i", 0.1487, 0.3331, 0.1555], ["H", "2i", 0.2495, 0.0969, 0.8884], ["H", "2i", 0.3096, 0.7845, 0.6121], ["H", "2i", 0.3627, 0.8577, 0.4142], ["H", "2i", 0.4029, 0.3776, 0.4175], ["H", "2i", 0.3997, 0.7677, 0.2791], ["H", "2i", 0.4269, 0.4843, 0.8942], ["H", "2i", 0.4658, 0.9641, 0.8056], ["H", "2i", 0.4864, 0.6061, 0.7669], ["H", "2i", 0.433, 0.2373, 0.5897], ["O", "2i", 0.0906, 0.7921, 1.0008], ["O", "2i", 0.3128, 0.6569, 0.0664]], "relaxed_in": "r²SCAN+rVV10", "starting_structure": "a measured one from the Crystallography Open Database"}, "values": {"electron_mass_mₑ": 8.4, "electron_masses_by_direction_mₑ": {"at 6° from [01−1]": 5.4, "at 27° from [011]": 8.6, "at 5° from the normal to the bc plane": 19}, "electron_density_of_states_mass_mₑ": 7.5, "effective_density_of_conduction_states_at_300_K_per_cm3": 5.1e+20, "conduction_bottom_at": "zone-boundary point k = (0.5, −0.5, 0)", "distance_to_the_next_conduction_band_eV": 0.01, "hole_mass_mₑ": 9.0, "hole_masses_by_direction_mₑ": {"at 7° from a": 3.7, "at 19° from the normal to the ac plane": 21, "at 8° from the normal to the ab plane": "over 50"}, "hole_density_of_states_mass_mₑ": 8.5, "effective_density_of_valence_states_at_300_K_per_cm3": 6.2e+20, "valence_top_at": "zone-boundary point k = (0.5, −0.5, 0)", "distance_to_the_next_valence_band_eV": 0.19}, "ground_state": {"method": "r²SCAN+rVV10", "program": "dft", "energy_above_hull_meV_per_atom": 165, "magnetic_order": "none"}, "notes_on_the_results": {"notes": ["Holes, whose edge lies at the zone-boundary point k = (0.5, −0.5, 0): 3.71 mₑ at 7° from a, 20.9 at 19° from the normal to the ac plane and 58 at 8° from the normal to the ab plane, with a harmonic mean of 8.97. Their density-of-states mass, with all bands and valleys, is 8.50 mₑ. At the edge's own wavevector, the next band lies 0.31 eV lower. Among the states within 0.1 eV of the edge, that vertical distance falls to about 0.19 eV.", "The remaining notes are on the crystal's structure and ground state.", "Its volume ends 7% smaller than in the measured structure from which it began. The calculation leaves out thermal and zero-point expansion."], "on_the_method": {"known_error": "We have no test on crystals of molecules or on bands as narrow as its electrons' and holes', whose masses depend strongly on the functional, and whose real carriers often hop as small polarons."}}, "run_times": {"this_property": ["r²SCAN+rVV10 single point with band energies, 6 runs (64 atoms, 24 k-points): from 9 s (bands at 2 k-points) to 58 s (bands at 320 k-points) on 16 vCPUs (Intel Xeon), summing to 3.2 min.", "BoltzTraP2, band interpolation and Boltzmann transport (64 atoms, 6 bands, 372 irreducible k-points): 5 s on 4 vCPUs (Intel Xeon).", "Together these used 51 vCPU-minutes."]}}